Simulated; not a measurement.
{"material": "amorphous As₄₁Te₅₉", "family": "infrared chalcogenide glasses", "design": {"base": "As", "second": "Te", "second_percent": 59, "third": null, "third_percent": 0, "fourth": null, "fourth_percent": 0}, "nominal_atomic_percent": {"As": 41.0, "Te": 59.0}, "method": "One cell of this glass. A learned potential (a NEP) made a melt of about 100 atoms at 1400 K. The DFT code then cooled it on r²SCAN+rVV10's own forces, from 1200 to 300 K at 14 K/ps under 0.3 GPa, at Γ, with large-core PAW datasets, a cutoff of 300 eV, a smearing of 0.15 eV, steps of 12 fs and a loose convergence of the electrons. It then relaxed the atoms and the volume at 0 K, with its usual datasets. One cell's values scatter about the glass's. The load was chosen to bring six trial glasses near their measured densities when a learned potential cooled them. So fast a quench leaves more disorder than a real glass has, and the composition may really crystallise or unmix. The DFT code calculated the cells in r²SCAN+rVV10 at Γ, without spin. A cell counts as relaxed if no force is over 0.15 eV/Å. A learned potential proposes how the ions follow a strain or a field, and directions in which it slides are pinned. That can leave one cell's modulus a fifth too high. The moduli are Voigt's averages, an upper bound. Neighbours are counted within 0.4 Å of the sum of their covalent radii but not across four-membered rings, and their means are over the atoms. The mean bond length averages each kind of bond's median. The formation energy is from the elements' crystals, in the same build and at the same cutoff but on their own k-meshes, with no correction. The electrons' responses are plain r²SCAN's. ε∞ and the Born charges are by perturbation theory, on a shifted 2×2×2 mesh. The spectrum is the DFT code's, of independent electrons on a 2×2×2 mesh, with the empty bands raised by HSE06's shift. Tauc's line is fitted where α is 100,000 to 400,000 per cm. The index is at 1550 nm, from that spectrum alone. The index leaves out the defects' absorption, below the Tauc gap or under 0.25 eV in r²SCAN. From that cut up to the foot of the range of Tauc's fit, or to 0.2 eV above the cut if that is higher, ε₂ is capped by a curve of Tauc's form, (1 − cut/E)², which is scaled to meet the spectrum there, so that ε₂ falls to zero with no step. That shape is a choice. The cut, and the share of ε₂ that the cap keeps, are the whole glass's. A nearly gapless cell's index can be a fifth from the others'. In plain r²SCAN this cell's gap is 0.70 eV at Γ, but 0.57 eV on the spectrum's mesh, so a gap at Γ overstates its band gap.", "check_against_measurements": "None of these values has been checked against measurements.", "atoms_in_the_cell": {"As": 42, "Te": 60}, "density_g_per_cm3": 5.215, "youngs_modulus_gpa": null, "mean_coordination": 2.51, "mean_bond_length_angstrom": 2.649, "formation_energy_ev_per_atom": 0.117, "static_dielectric_constant": 21.842, "refractive_index": 3.994, "tauc_gap_ev": 0.827, "bulk_modulus_gpa": null, "shear_modulus_gpa": null, "electronic_dielectric_constant": 14.517, "hse06_gap_between_levels_at_gamma_ev": 1.012, "failures": [], "structure_relaxed_by_dft": {"cubic_cell_side_angstrom": 15.096, "positions_angstrom": {"As": [[11.675, 6.076, 2.688], [7.328, 8.575, 8.721], [0.582, 9.864, 2.149], [6.865, 4.822, 13.151], [5.141, 13.404, 3.501], [4.483, 1.992, 14.305], [10.733, 9.715, 1.302], [3.589, 5.741, 3.99], [4.774, 11.05, 9.907], [4.887, 8.282, 12.265], [0.102, 2.064, 12.443], [14.07, 5.223, 7.028], [10.009, 11.513, 12.513], [4.108, 9.962, 2.47], [8.527, 8.747, 1.892], [9.107, 6.382, 11.075], [3.418, 10.032, 4.869], [6.071, 11.473, 2.297], [3.609, 0.672, 6.431], [5.392, 3.921, 11.326], [6.342, 11.688, 6.708], [6.518, 3.246, 15.014], [12.152, 2.852, 2.424], [10.514, 2.783, 9.259], [4.24, 12.288, 5.525], [7.859, 1.426, 13.933], [14.971, 0.783, 2.099], [0.135, 6.341, 5.157], [5.311, 9.74, 7.869], [2.347, 11.543, 1.739], [11.672, 0.436, 2.853], [14.073, 2.727, 0.838], [0.925, 11.448, 10.693], [2.783, 2.571, 0.901], [10.052, 0.416, 6.446], [11.707, 5.638, 0.244], [8.884, 1.039, 8.572], [6.68, 12.934, 12.979], [4.801, 1.529, 8.484], [11.538, 8.685, 9.304], [13.125, 14.656, 1.055], [11.417, 13.804, 7.619]], "Te": [[10.22, 11.675, 6.611], [14.343, 12.141, 8.779], [2.312, 13.631, 7.228], [14.694, 5.815, 12.592], [9.593, 0.015, 1.317], [7.903, 1.313, 3.057], [0.714, 4.194, 3.765], [7.303, 14.294, 4.732], [1.604, 2.341, 6.806], [7.396, 6.245, 6.075], [3.669, 1.591, 3.166], [0.088, 14.827, 8.904], [8.347, 10.927, 14.423], [10.243, 6.449, 8.669], [9.076, 6.434, 3.052], [4.905, 10.343, 13.933], [9.69, 7.076, 14.613], [10.504, 11.815, 2.93], [12.429, 8.528, 2.933], [3.219, 3.552, 12.61], [14.131, 2.972, 10.216], [7.835, 10.389, 3.922], [7.027, 2.495, 7.415], [6.649, 1.492, 11.43], [8.863, 13.79, 11.679], [13.531, 14.193, 6.122], [2.348, 11.354, 14.178], [1.222, 5.221, 10.389], [13.6, 11.264, 14.562], [2.056, 7.671, 1.706], [11.862, 6.259, 5.972], [9.888, 10.787, 9.201], [10.323, 3.385, 0.629], [2.506, 6.584, 6.273], [7.231, 9.214, 11.297], [12.988, 9.117, 7.181], [11.839, 13.121, 13.473], [0.796, 10.461, 4.692], [12.862, 1.899, 13.708], [13.284, 12.276, 2.232], [5.844, 13.236, 8.799], [0.846, 14.735, 11.69], [14.722, 7.203, 8.663], [9.463, 3.688, 11.532], [0.23, 5.582, 1.359], [1.737, 0.22, 0.354], [6.16, 6.213, 8.57], [11.995, 0.956, 10.376], [5.161, 3.618, 4.262], [14.233, 9.844, 11.756], [0.677, 8.196, 13.451], [2.444, 10.018, 9.087], [5.464, 6.75, 14.297], [10.181, 3.986, 5.672], [6.53, 14.563, 15.072], [5.658, 7.43, 4.256], [12.179, 1.937, 6.134], [11.007, 7.763, 12.262], [3.555, 3.906, 8.03], [4.772, 14.528, 11.667]]}}, "notes_on_the_results": {"why_null": "Values of youngs_modulus_gpa, bulk_modulus_gpa and shear_modulus_gpa that aren't known to be sound are left out."}, "run_times": ["melt and quench on a learned NEP in LAMMPS, and an anneal on PET-MAD-S 1.6, of which only 4 hot melts are used here, 6 runs (98 to 102 atoms): 855 to 1,251 s each on 4 vCPUs (AMD EPYC, Intel Xeon).", "r²SCAN+rVV10 dynamics in the DFT code, for one of a quench's four stages, 16 runs (98 to 102 atoms): 151 to 280 s each on one H100.", "r²SCAN+rVV10 relaxation, 4 runs (98 to 102 atoms): 379 to 721 s each on 8 vCPUs (Intel Xeon).", "r²SCAN optical spectrum and HSE06 levels in the DFT code, 4 runs (98 to 102 atoms): 221 to 504 s each on 16 vCPUs (AMD EPYC, Intel Xeon).", "r²SCAN+rVV10 elastic constants in the DFT code, with the ions' moves proposed by the learned potential PET-MAD-S 1.6, 4 runs (98 to 102 atoms): 190 to 424 s each on 16 vCPUs (AMD EPYC, Intel Xeon).", "r²SCAN response to a field in the DFT code, 4 runs (98 to 102 atoms): 23 to 33 s each on one H100.", "r²SCAN+rVV10 force constants in the DFT code, along moves proposed by the learned potential PET-MAD-S 1.6, 4 runs (98 to 102 atoms): 171 to 364 s each on 16 vCPUs (AMD EPYC, Intel Xeon)."]}